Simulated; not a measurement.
{"compound": "C22H49N3Si3", "formula": "C22H49N3Si3", "g_per_mol": 439.9, "smiles": "C[Si](C)(C)N(C(=NC1CCCCC1)N([Si](C)(C)C)[Si](C)(C)C)C1CCCCC1", "crystal": "The start is a measured structure (at 296 K, Du et al., 2015, doi:10.1039/C5RA09755J; COD 7221828). As it's used here, it's in P-1 and is made of molecules, with 2 C22H49N3Si3 in a primitive cell.", "method": "Plane-wave PAW DFT in VASP 6.6.1, at 520 eV, without spin–orbit coupling. rev-vdW-DF2 relaxed the crystal, with its cell and in its starting symmetry unless a mode at Γ proved clearly unstable, and the free molecule. r²SCAN-D4, r²SCAN+rVV10 and, in all but the dearest crystals, PBE0-D4 are single points on those structures. The compound is taken to stay this crystal and to evaporate whole: melting, other crystal forms, the loss of a ligand and decomposition weren't calculated, so a value doesn't show that it can be sublimed. Each molecule is in a cube that keeps it over 9 Å from its images, with a dipole correction. The crystal's k-mesh is 2×2×2 for its energies, in a primitive cell of 9.0×11.2×14.1 Å, and repeats over at least 10.5 Å for its relaxation. PBE0's exact exchange is cut off at 7 Å in both phases. No larger or smaller molecule was tried in the vapour. Every method shares rev-vdW-DF2's harmonic vibrations. The crystal has no thermal expansion or disorder, which overstates the entropy of sublimation and the pressure. The gas is ideal, with one conformer and any mirror image. Above its melting point the real pressure is the liquid's, which is lower. The vibrations come from finite differences, of 0.015 Å in the gas and 0.015 Å in the crystal, in a cell of 308 atoms at one k-point, with Phonopy and no dipole–dipole correction. Imaginary modes count as real, and none as under 8 cm⁻¹. By our own approximation, each group that can turn has a weak further spring, so that its entropy tends to a free rotor's and doesn't grow without limit.", "known_errors": ["In a check against measurements, rev-vdW-DF2 met our marks for enthalpies and temperatures, but missed our mark for changes between like compounds. They're mostly halides, carbonyls, cyclopentadienyls and β-diketonates, with no amide or alkoxide. Some vibrations, single points and gases' shapes were redone after its first scores.", "On 69 measured crystals the enthalpy's mean error was 13% in rev-vdW-DF2, 13% in r²SCAN-D4, 19% in r²SCAN+rVV10 and 11% in PBE0-D4, with biases of +8%, +3%, +17% and +3%. Part of that is the measurements', as two of one compound differ by 13% on average, in the 39 that have several. In rev-vdW-DF2 the change between 92 like pairs was off by 14 kJ/mol (81% of its mean size), with the right sign in 40 of the 53 changes of 10 kJ/mol or more.", "On 29, the kelvins at which a measured pressure is reached were off by 8%, 12%, 8% and 12%, in that order of methods, and the pressures by a mean 1.0, 1.6, 1.0 and 1.7 powers of ten. For the 16 metal-organics, hypothetical packings included, log10 of the calculated pressure over the measured one averaged +1.2, +1.9, +0.1 and +2.4, and 9 M(acac)3's entropies of sublimation were 12 to 20% too high, which r²SCAN+rVV10's high enthalpies offset.", "Hypothetical packings were off by 24% in 25 enthalpies and 15% in 6 temperatures, in rev-vdW-DF2. The worst temperature, ZrBr4's, was off by -44%.", "A second DFT program, our DFT code, repeated 44 early crystals' static energies on the same structures. It differed by a mean 1.5% in r²SCAN+rVV10, but was always lower in rev-vdW-DF2: by 4 to 7% for compounds with carbon, and by up to 18% for halides.", "In small crystals, 680 eV (six tested) or finer grids (five) moved the static energies by 0.6% at most. Another 3 Å on the least vacuum and the mesh's least repeat (eleven) moved them by up to 0.3%, or 2% in SbI3. A larger cell for the vibrations moved six crystals' entropies by up to 1.6%, and their lowest optical modes by up to 7%, but in 39 whose first cell had forces of over 0.04 eV/Å it moved the entropy by up to 6%, and in 17 of those a low mode by 10 to 58%. ", "For a random 30 early molecules of over 35 atoms, a longer search of the gas's shapes, from another seed, gained at most 0.6 kJ/mol (0.3% of the static energy). "], "spin": {"net_unpaired_electrons": "0", "about": "No other spin of the crystal's own molecule was calculated."}, "sublimation": [{"change": "C22H49N3Si3, crystal → C22H49N3Si3, gas", "static_energy_kJ_per_mol": {"rev-vdW-DF2": 142.7, "r²SCAN-D4": 120.2, "r²SCAN+rVV10": 140.8, "PBE0-D4": 116.8, "range": "25.9 kJ/mol, 20% of their mean size"}, "enthalpy_at_298_K_kJ_per_mol": {"rev-vdW-DF2": 140.1, "r²SCAN-D4": 117.6, "r²SCAN+rVV10": 138.2, "PBE0-D4": 114.2, "range": "25.9 kJ/mol, 20% of their mean size"}, "entropy_at_298_K_and_1_bar_J_per_mol_K": 241, "zero_point_change_kJ_per_mol": -1.2}], "vapour_pressure_over_the_crystal": {"°C": [25, 150, 200, 250], "log10_Pa": {"r²SCAN-D4": [-3.0, 3.0, 4.5, 5.7], "r²SCAN+rVV10": [-6.6, 0.5, 2.3, 3.7], "PBE0-D4": [-2.4, 4.9, 6.1]}, "K_at_which_it_is_133_Pa_(1_Torr)": {"rev-vdW-DF2": 475, "r²SCAN-D4": 398, "r²SCAN+rVV10": 469, "PBE0-D4": 386, "range": "89 K, 21% of their mean size"}}, "parts_of_the_first_static_energy_kJ_per_mol": {"parting_the_rigid_molecules_in_rev-vdW-DF2": 149.2, "their_relaxing_in_the_gas_in_rev-vdW-DF2": -6.6, "the_D4_term_of_r²SCAN-D4": 92.0, "the_D4_term_of_PBE0-D4": 141.7}, "in_rev-vdW-DF2": {"mean_bonds_Å": {"measured": {"Si–N": 1.764, "Si–C": 1.856}, "relaxed_crystal": {"Si–N": 1.782, "Si–C": 1.883}, "gas": {"Si–N": 1.783, "Si–C": 1.883}}, "crystal": {"density_g_per_cm3": 1.097, "short_contacts_between_molecules_Å": {"H···H": 2.16, "C···H": 2.85, "C···C": 3.61}, "lowest_optical_modes_at_Γ_cm-1": "23 23 31 33 39 39 42 47 48 52 55 56", "space_group": "P-1", "hall_symbol": "-P 1", "cell_Å_and_degrees": [8.953, 11.151, 14.074, 101.329, 104.484, 90.603], "fractional_sites": "Si 0.1553 0.9837 0.2197; Si 0.2039 0.5267 0.2048; Si 0.5323 0.6600 0.2996; N 0.1921 0.8200 0.3335; N 0.2538 0.8460 0.1920; N 0.3292 0.6607 0.2542; C 0.2578 0.7746 0.2635; C 0.1400 0.7742 0.6204; C 0.3848 0.8114 0.9099; C 0.0488 0.6850 0.5258; C 0.3000 0.8120 0.6113; C 0.2465 0.7323 0.9137; C 0.5115 0.8264 0.0081; C 0.0410 0.7357 0.4312; C 0.2867 0.8628 0.5163; C 0.1832 0.7873 0.0033; C 0.4502 0.8794 0.0990; C 0.2028 0.7689 0.4217; C 0.3096 0.8014 0.1021; C 0.9408 0.9464 0.1921; C 0.2455 0.0827 0.3467; C 0.1790 0.0894 0.1331; C 0.1737 0.4435 0.3035; C 0.2883 0.4182 0.1148; C 0.0123 0.5726 0.1365; C 0.5791 0.5459 0.3835; C 0.6337 0.6150 0.1967; C 0.6065 0.8178 0.3719; H 0.0750 0.8573 0.6323; H 0.1504 0.7329 0.6868; H 0.3464 0.9025 0.8978; H 0.4301 0.7708 0.8453; H 0.1049 0.5967 0.5196; H 0.9310 0.6648 0.5322; H 0.3716 0.7316 0.6087; H 0.3606 0.8808 0.6782; H 0.2835 0.6390 0.9201; H 0.1542 0.7216 0.8433; H 0.6107 0.8850 0.0067; H 0.5561 0.7357 0.0155; H 0.9771 0.6697 0.3634; H 0.9769 0.8202 0.4340; H 0.2208 0.9462 0.5203; H 0.4015 0.8906 0.5095; H 0.1394 0.8773 0.9935; H 0.0839 0.7299 0.0061; H 0.4168 0.9737 0.0955; H 0.5418 0.8858 0.1692; H 0.2689 0.6849 0.4188; H 0.3480 0.7086 0.1077; H 0.8985 0.8863 0.1173; H 0.8778 0.0309 0.1917; H 0.9119 0.8997 0.2478; H 0.1817 0.0715 0.4020; H 0.2515 0.1803 0.3422; H 0.3643 0.0563 0.3749; H 0.2989 0.1286 0.1517; H 0.1070 0.1669 0.1491; H 0.1420 0.0524 0.0519; H 0.2830 0.4186 0.3495; H 0.1023 0.3577 0.2665; H 0.1125 0.4976 0.3545; H 0.3065 0.4608 0.0538; H 0.2088 0.3362 0.0802; H 0.3995 0.3860 0.1520; H 0.9719 0.6522 0.1809; H 0.0178 0.5958 0.0649; H 0.9247 0.4959 0.1193; H 0.5228 0.5651 0.4457; H 0.7053 0.5509 0.4163; H 0.5447 0.4508 0.3425; H 0.5694 0.5416 0.1353; H 0.7466 0.5809 0.2288; H 0.6566 0.6933 0.1643; H 0.5481 0.8892 0.3349; H 0.7311 0.8301 0.3780; H 0.5914 0.8337 0.4485"}, "gas": {"C22H49N3Si3": {"search": "The learned potential OrbMol-v2 relaxed 40 shaken starts, with any groups turned, and no other isomer tried. DFT relaxed the shape that it has in the crystal's start, and the potential's lowest. They ended within 0.3 kJ/mol.", "dipole_D": 2.01, "symmetry_within_0.3_Å": {"symmetry_number": 1, "is_chiral": true}, "lowest_modes_cm-1": "25 34 39 55 57 59 65 74 82 90 95 97", "structure_Å": "Si -1.354 2.535 -0.258; Si 1.898 -1.558 -0.605; Si 0.029 -1.689 1.896; N -1.148 -0.015 -1.093; N -0.118 1.385 0.377; N 0.546 -0.955 0.367; C -0.260 0.104 -0.163; C -3.268 -2.880 -3.495; C 3.149 3.482 2.381; C -1.783 -2.637 -3.782; C -3.544 -2.840 -1.989; C 3.329 3.008 0.936; C 2.287 2.499 3.179; C -1.297 -1.332 -3.144; C -3.064 -1.522 -1.375; C 1.974 2.777 0.258; C 0.932 2.264 2.498; C -1.564 -1.294 -1.630; C 1.133 1.767 1.058; C -0.989 3.041 -2.033; C -3.116 1.926 -0.001; C -1.292 4.129 0.764; C 1.533 -3.151 -1.541; C 3.357 -1.915 0.531; C 2.395 -0.236 -1.843; C -1.624 -0.954 2.389; C -0.165 -3.548 1.669; C 1.252 -1.417 3.301; H -3.867 -2.094 -3.992; H -3.590 -3.844 -3.922; H 2.660 4.474 2.378; H 4.130 3.614 2.868; H -1.198 -3.486 -3.378; H -1.597 -2.619 -4.869; H -3.020 -3.685 -1.501; H -4.620 -2.981 -1.790; H 3.904 2.061 0.933; H 3.923 3.738 0.360; H 2.135 2.865 4.208; H 2.827 1.536 3.265; H -0.220 -1.181 -3.336; H -1.819 -0.471 -3.602; H -3.625 -0.678 -1.817; H -3.265 -1.501 -0.291; H 1.439 3.739 0.187; H 2.106 2.413 -0.773; H 0.361 3.206 2.496; H 0.331 1.531 3.062; H -1.012 -2.134 -1.155; H 1.728 0.839 1.128; H -0.941 2.165 -2.694; H -0.036 3.589 -2.100; H -1.783 3.712 -2.402; H -3.528 1.486 -0.919; H -3.760 2.766 0.310; H -3.162 1.158 0.786; H -1.617 3.966 1.804; H -2.025 4.815 0.305; H -0.328 4.655 0.782; H 2.479 -3.538 -1.958; H 0.842 -2.995 -2.381; H 1.111 -3.935 -0.895; H 4.239 -2.152 -0.088; H 3.183 -2.780 1.189; H 3.612 -1.049 1.162; H 1.523 0.244 -2.314; H 3.006 0.548 -1.371; H 3.001 -0.694 -2.642; H -1.567 0.137 2.521; H -1.945 -1.398 3.346; H -2.404 -1.163 1.642; H -0.868 -3.786 0.855; H -0.560 -3.992 2.597; H 0.792 -4.048 1.450; H 2.210 -1.930 3.132; H 0.821 -1.822 4.232; H 1.465 -0.352 3.471"}}}, "run_times": ["r²SCAN single point on a molecule, to choose its spin, in VASP (77 atoms): 48 s on 32 vCPUs (AMD EPYC).", "rev-vdW-DF2 relaxation of a crystal and its cell in VASP (154 atoms): 1,281 s on 16 vCPUs (AMD EPYC).", "rev-vdW-DF2 force constants of a crystal by finite differences in VASP, 21 runs (308 atoms): 1,996 to 4,003 s each on 32 vCPUs (AMD EPYC, Intel Xeon).", "phonons and free energies from the force constants, in Phonopy (154 atoms): 8 s on 4 vCPUs (Intel Xeon).", "single points on a crystal, up to r²SCAN+rVV10, in VASP (154 atoms): 851 s on 16 vCPUs (AMD EPYC).", "single points on a crystal, up to PBE0, in VASP (154 atoms): 5,485 s on 32 vCPUs (AMD EPYC).", "rev-vdW-DF2 single point on a molecule in its crystal's shape, in VASP (77 atoms): 140 s on 32 vCPUs (AMD EPYC).", "a search of a molecule's shapes, with the learned potential OrbMol-v2 (77 atoms): 474 s on 8 vCPUs (Intel Xeon).", "rev-vdW-DF2 relaxation of a molecule in VASP, 2 runs (77 atoms): 453 to 582 s each on 32 vCPUs (AMD EPYC, Intel Xeon).", "rev-vdW-DF2 force constants of a molecule by finite differences in VASP, 20 runs (77 atoms): 1,036 to 1,613 s each on 32 vCPUs (AMD EPYC, Intel Xeon).", "single points on a molecule, up to r²SCAN+rVV10, in VASP (77 atoms): 363 s on 32 vCPUs (AMD EPYC).", "single points on a molecule, up to PBE0, in VASP (77 atoms): 282 s on 32 vCPUs (AMD EPYC)."]}